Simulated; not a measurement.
{"formula": "MnScF7", "space_group": "P2_1", "property": "Bader charges", "method": {"name": "r²SCAN+U (U = 1.7 eV on Mn), with Bader's analysis of the density", "program": "our DFT code", "known_error": "In our tests on over 100 crystals, our DFT code's and VASP's mean charges of an element differed by 0.01 e in the median, and by about 0.3 e at most, in perchlorates, where our DFT code's match a calculation with all the electrons."}, "notes": ["Sites are numbered by element in the order of the structure's list, and are given only where an element's atoms differ by 0.05 e or more.", "A Bader charge is not an oxidation state: in a salt it's usually smaller, and in an alloy it also counts how the atoms share the space.", "Our own script averages the atoms' charges, and gives any maximum of the density on a bond between two like atoms of a non-metal or metalloid to those atoms.", "The remaining notes are on the crystal's structure and ground state.", "In our tests on five chlorides and bromides, the gap in r²SCAN with a U was up to 1.5 eV too narrow. We have tested no fluoride, whose gap may be several eV too narrow.", "r²SCAN+U can choose the wrong magnetic order, or give one to a crystal that really has none."], "structure": {"cell": {"a": 5.523, "b": 5.192, "c": 7.9, "beta": 107.87}, "sites": [["Mn", "2a", 0.1562, 0, 0.2721], ["Sc", "2a", 0.3765, 0.0069, 0.7981], ["F", "2a", 0.0812, 0.9878, 0.0411], ["F", "2a", 0.036, 0.214, 0.731], ["F", "2a", 0.1217, 0.6986, 0.7435], ["F", "2a", 0.2297, 0.001, 0.5146], ["F", "2a", 0.3514, 0.2863, 0.2848], ["F", "2a", 0.432, 0.7968, 0.2992], ["F", "2a", 0.4687, 0.2759, 0.9921]], "relaxed_in": "r²SCAN+U (U = 1.7 eV on Mn)", "starting_structure": "a guess, made by putting other elements into another crystal's structure, and relaxing or resizing it with learned potentials"}, "values": {"mean_charges_e": {"Mn": 2.31, "Sc": 2.32, "F": -0.66}, "charges_of_unlike_sites_e": {"F1": -0.58, "F2": -0.66, "F3": -0.67, "F4": -0.67, "F5": -0.66, "F6": -0.66, "F7": -0.73}, "mean_basin_volumes_Å3": {"Mn": 6.2, "Sc": 8.2, "F": 13.1}}, "ground_state": {"method": "r²SCAN+U", "program": "our DFT code", "energy_above_hull_meV_per_atom": 0, "magnetic_order": "antiferromagnetic"}, "run_times": {"this_property": ["Our DFT code, r²SCAN+U single point with Bader charges (36 atoms, 100 k-points, spin-polarised): 83 s on 16 vCPUs (AMD EPYC)."]}}